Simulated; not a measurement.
{"formula": "Ba3MgTa2O9", "space_group": "P-3m1", "property": "quasiparticle band gap", "method": {"name": "G₀W₀ from r²SCAN, without phonons or spin–orbit coupling, but for the values that name the coupling", "program": "dft", "known_error": "In our tests on 47 oxides of early transition metals, G₀W₀ from r²SCAN was nearly always too wide: by 0.3 eV on average against ten band gaps, and by 1.2 against 37 edges of absorption. With Ti, V or Cr that is probably partly because our basis is incomplete."}, "notes": ["For the gap with spin–orbit coupling, each band edge is moved as the coupling moves it in r²SCAN.", "Excitons absorb light below this gap: by some tens of meV in a covalent semiconductor, by up to several tenths of an eV in an oxide, and by 1 to 4 eV where molecular ions or separate groups, such as NO₂⁻ or VO₄³⁻, hold them.", "The DFT code gives the quasiparticle levels, and our own scripts extrapolate them in plane waves and k-points and interpolate them onto a denser mesh of k-points."], "structure": {"cell": {"a": 5.781, "c": 7.103}, "sites": [["Ba", "1a", 0, 0, 0], ["Ba", "2d", "1/3", "2/3", 0.3363], ["Mg", "1b", 0, 0, 0.5], ["Ta", "2d", "1/3", "2/3", 0.823], ["O", "3e", 0.5, 0, 0], ["O", "6i", 0.1719, 0.8281, 0.6752]], "relaxed_in": "r²SCAN", "starting_structure": "a measured one from the Crystallography Open Database"}, "values": {"band_gap_eV": 5.44, "gap_type": "indirect", "valence_top_at": "A", "conduction_bottom_at": "Γ", "least_direct_gap_eV": 5.68, "least_direct_gap_at": "Γ", "numerical_error_eV": 0.08, "quasiparticle_weight_at_valence_top": 0.76, "quasiparticle_weight_at_conduction_bottom": 0.82, "gap_between_the_same_states_in_r²SCAN_eV": 3.89, "gap_between_the_same_states_with_bare_exchange_eV": 13.7, "band_gap_with_spin_orbit_eV": 5.35, "least_direct_gap_with_spin_orbit_eV": 5.55}, "ground_state": {"method": "r²SCAN", "program": "dft", "energy_above_hull_meV_per_atom": 0, "band_gap_eV": 3.89, "band_gap_with_spin_orbit_eV": 3.8, "magnetic_order": "none"}, "notes_on_the_results": {"notes": ["On 36 k-points, with the screening and the empty bands cut off at 100 eV, G₀W₀'s gap is an unconverged 5.09 eV. Extrapolating the mesh, from 18 and 36 points, changes that by 0.00 eV. Extrapolating the basis, by runs with harder PAW files and cutoffs of up to 260 eV on a coarser mesh, and by a remainder that is fitted to higher cutoffs in small cells, changes it by +0.35 eV. The numerical error is about ±0.08 eV, mostly from the basis."]}, "run_times": {"this_property": ["G₀W₀@r²SCAN quasiparticle energies with their ground state, 4 runs (15 atoms): from 16 s (2×2×2 k-mesh, 527 bands, 100 eV screening cutoff) to 73 s (2×2×2 k-mesh, 1,063 bands, 165 eV screening cutoff) on 4 vCPUs (AMD EPYC), summing to 2.3 min.", "G₀W₀@r²SCAN quasiparticle energies with their ground state, 2 runs (15 atoms): 14 s (36 k-points, 527 bands, 100 eV screening cutoff) and 63 s (2×2×2 k-mesh, 2,031 bands, 260 eV screening cutoff) on 16 vCPUs (AMD EPYC).", "r²SCAN single point with band energies (15 atoms, 4×4×4 k-mesh, bands at 7 k-points): 9 s on 4 vCPUs (AMD EPYC).", "r²SCAN+SOC single point with band energies (15 atoms, 4×4×4 k-mesh, with a search for the band edges over many further k-points): 12 s on 16 vCPUs (AMD EPYC).", "Together these used 34 vCPU-minutes."]}}